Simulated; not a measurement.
{"formula": "Sc(OH)I2·5H2O", "space_group": "P-1", "property": "band gap under pressure", "method": {"name": "r²SCAN+rVV10, from cells of slightly less and more volume with the shape and atoms relaxed, at 0 K", "program": "dft", "known_error": "In our tests of r²SCAN on nine mostly stiff crystals without moments, the gap's dE/d ln V was on average 1.0 eV from the measured one and its dE/dP 7 meV per GPa, though a soft crystal's error per GPa can be many times that."}, "notes": ["The slopes leave out spin–orbit coupling, which can change them.", "The remaining notes are on the crystal's structure and ground state.", "In a crystal of molecules, the gap in r²SCAN+rVV10 was typically 35 to 45% narrower than by G₀W₀ in our tests.", "With spin–orbit coupling a gap in r²SCAN+rVV10 is usually too narrow, so it needn't be nearer the real one than the gap without."], "caution": "Some of these results are doubtful; see the notes after them.", "values": {"gap_slope_with_pressure_meV_per_GPa": null, "gap_slope_with_log_volume_eV": null, "least_direct_gap_slope_with_log_volume_eV": null, "hydrostatic_bulk_modulus_GPa": null}, "structure": {"cell": {"a": 7.752, "b": 8.583, "c": 8.92, "alpha": 73.9, "beta": 65.57, "gamma": 76.67}, "sites": [["Sc", "2i", 0.0402, 0.1573, 0.3312], ["O", "2i", 0.0709, 0.9044, 0.4104], ["O", "2i", 0.0444, 0.92, 0.839], ["O", "2i", 0.1055, 0.3518, 0.097], ["O", "2i", 0.1221, 0.3512, 0.3972], ["O", "2i", 0.2376, 0.6862, 0.6312], ["O", "2i", 0.3458, 0.0935, 0.2079], ["H", "2i", 0.1329, 0.8296, 0.3331], ["H", "2i", 0.1185, 0.8452, 0.9029], ["H", "2i", 0.089, 0.0259, 0.8079], ["H", "2i", 0.1584, 0.4518, 0.0786], ["H", "2i", 0.1631, 0.3178, 0.9887], ["H", "2i", 0.1649, 0.3228, 0.4915], ["H", "2i", 0.2485, 0.5682, 0.6728], ["H", "2i", 0.1865, 0.4439, 0.3191], ["H", "2i", 0.3524, 0.7064, 0.5303], ["H", "2i", 0.4379, 0.1673, 0.1274], ["H", "2i", 0.4193, 0.9886, 0.2346], ["I", "2i", 0.2927, 0.687, 0.0867], ["I", "2i", 0.326, 0.2486, 0.7003]], "relaxed_in": "r²SCAN+rVV10", "starting_structure": "a calculated one from the Materials Project"}, "ground_state": {"method": "r²SCAN+rVV10", "program": "dft", "energy_above_hull_meV_per_atom": 0, "band_gap_eV": 3.94, "band_gap_with_spin_orbit_eV": 3.8, "magnetic_order": "none"}, "notes_on_the_results": {"notes": ["Under pressure the structure rearranges, with atoms moving by up to 0.14 Å, so the numbers that follow may be far off, and don't count as results. With 2% less and more volume (steps of 0.02 in ln V), and the shape and atoms relaxed, the pressure changes by +0.28 and −0.28 GPa, which is a bulk modulus of 14.2 GPa. Each 1% of volume changes a by 0.76%, b by 0.17% and c by 0.24%, and the angles too. The r²SCAN+rVV10 gap changes by +7 meV when squeezed and by −8 meV when stretched, so dE/d ln V is −0.38 eV and dE/dP is 26.5 meV per GPa. The least direct gap changes by +2 meV when squeezed and by −4 meV when stretched, so its dE/d ln V is −0.17 eV and its dE/dP is 11.9 meV per GPa.", "The remaining notes are on the crystal's structure and ground state.", "The crystal's relaxation moved far from the starting structure."]}, "run_times": {"this_property": ["r²SCAN+rVV10 relaxation in a fixed cell, 11 runs (40 atoms, 80 k-points): from 22 s (5 steps) to 2.0 min (6 steps) on 16 vCPUs, summing to 11 min.", "r²SCAN+rVV10 single point with band energies, 3 runs (40 atoms, 3×3×3 k-mesh): from 13 s (bands at 54 k-points) to 22 s (bands at 53 k-points) on 16 vCPUs (Intel Xeon), summing to 51 s.", "Together these used 3.2 vCPU-hours."]}}